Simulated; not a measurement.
{"property": "migration barrier of a dopant or an impurity", "host": "Y3Al5O12", "host_structure": "garnet", "guest": "Ru", "defect": "interstitial Ru", "charge": 1, "unpaired_electrons": 1, "choice_of_charge": "A rough first look in r²SCAN tried the charges +4, +3, +2 and +1. This one was taken as the lowest of those over part of the gap. It needn't be the stable one at a given Fermi level.", "definition": "The highest point of the lowest path that was found on which the guest can travel without end in at least one direction, counted from the defect's lowest form (a form is a relaxed local minimum), at a fixed charge and spin. As for diffusion in equilibrium, the path needn't pass through that form, though a guest that starts there has to get out of it first. The guest may take a host atom's site while that atom stays beside it (within 3.3 Å for the lowest form, unless the path has a lower one, and about 4.7 Å on the way, or 0.3 Å more in the larger cell). It leaves out the energy to form the defect, and any trapping at others.", "method": "Plane-wave PAW DFT in our DFT code, on the host's r²SCAN lattice, with the supercell fixed and all atoms free. Forms were relaxed from many starts and joined by climbing-image elastic bands, in r²SCAN at 420 eV, in 80 sites with one mean-value k-point. The search then went on from its low forms and hops in 320 sites with the Γ point. In all it took 119 relaxations and 92 bands in r²SCAN. r²SCAN's barrier is from single points on the deciding structures, at 520 eV with one mean-value k-point. HSE06's adds to each of those the change from r²SCAN to HSE06 in the 80-site cell, where both relaxed the forms and the bands. HSE06 had no search of its own. The number of unpaired electrons was held, and a path on which it changes could be lower. A charged cell has a uniform background, and no correction, which would nearly cancel in a barrier. There is no zero-point, thermal, spin–orbit or added dispersion term.", "known_errors": "Against measured barriers of interstitials, r²SCAN missed 13 in covalent semiconductors, mostly silicon, by 0.11 eV on average (at worst 0.75 too low); 5 of H, Li and He in TiO₂, SnO₂ and In₂O₃ by 0.42 eV on average (at worst 1.15 too low); and 10 loosely measured ones, most in nitrides, by 0.43 eV on average (at worst 1.15 too low). HSE06 did about as well. None was of a halogen or in HfO₂, ZrO₂ or Al₂O₃, and a measured barrier can include trapping or be along a harder direction. The search can miss a lower form or path. A second one, with other random starts and twice the effort, moved 3 of 97 barriers by over 0.1 eV. VASP, on the same structures, came within 0.02 eV of 18 r²SCAN barriers of closed-shell defects in hosts with a gap, on average, and 0.11 at worst.", "migration_barrier_eV": {"r2SCAN": 0.87, "HSE06": 0.87}, "r2SCAN_barrier_is_for_travel": "along [1 1 1]", "directions": {"about": "These are r²SCAN's as relaxed, and those by extent count from form A. Directions and planes are in the conventional cell, and stand for their equivalents, which together may span more dimensions than one path does. All but the lowest had a lighter search, and so are upper bounds.", "r2SCAN_barriers_by_extent_of_travel_eV": {"along [1 1 1]": 0.87, "in all three dimensions": 0.97}}, "path": {"about": "Structures and energies here are r²SCAN's as relaxed, before the final single points, and energies count from form A. A letter stands for all of a form's copies by symmetry, and a hop may be taken either way. Up to five of the lowest forms are listed, with those on the path. Other atoms than those named may lie well off their sites.", "forms": {"A": {"r2SCAN_energy_eV": 0.0, "is": "Ru between the sites. Nearest to the guest are 4 O at 2.01 to 2.21 Å and 2 Al at 2.29 to 2.41 Å."}, "B": {"r2SCAN_energy_eV": 0.21, "is": "Ru between the sites. Nearest to the guest are 2 O at 2.01 Å, 2 O at 2.26 to 2.27 Å and 2 Al at 2.40 Å."}, "C": {"r2SCAN_energy_eV": 0.26, "is": "Ru between the sites. Nearest to the guest are 5 O at 2.02 to 2.37 Å, 1 Al at 2.42 Å and 1 Y at 2.43 Å."}, "D": {"r2SCAN_energy_eV": 0.3, "is": "Ru between the sites. Nearest to the guest are 4 O at 2.01 to 2.22 Å, 1 Y at 2.40 Å and 1 Al at 2.50 Å."}, "E": {"r2SCAN_energy_eV": 0.43, "is": "Ru between the sites, with a displaced Al atom 2.4 Å from it. Nearest to the guest are 3 O at 1.96 to 2.21 Å, 1 O at 2.42 Å and 1 Al at 2.43 Å."}, "F": {"r2SCAN_energy_eV": 0.54, "is": "Ru between the sites. Nearest to the guest are 4 O at 2.08 to 2.15 Å, 2 Al at 2.29 Å and 2 O at 2.43 Å."}}, "hops": [{"hop": 1, "between": ["A", "C"], "largest_moves": "Ru by 1.3 Å", "r2SCAN_energies_along_it_eV": [0.0, 0.86, 0.53, 0.37, 0.26]}, {"hop": 2, "between": ["C", "F"], "largest_moves": "Ru by 1.3 Å", "r2SCAN_energies_along_it_eV": [0.26, 0.37, 0.5, 0.87, 0.54], "is_the_highest": true, "its_moments_or_occupations_change_on_the_way": true}, {"hop": 3, "between": ["C", "B"], "largest_moves": "Ru by 1.1 Å", "r2SCAN_energies_along_it_eV": [0.26, 0.69, 0.27, 0.21, 0.21]}], "a_sequence_of_hops_that_repeats": [1, 2, 2, 3, 3, 1], "at_the_highest_saddle": "Nearest to the guest are 5 O at 2.05 to 2.28 Å and 2 Al at 2.30 to 2.35 Å."}, "r2SCAN_as_relaxed_by_sites_in_the_supercell_eV": {"80": 0.76, "320": 0.87, "80, for the larger cell's form and saddle": 0.76}, "structures": {"about": "The cells are the host's r²SCAN ones. The atoms are those within 4.5 Å of the guest, in Å from it, as r²SCAN relaxed them. The saddle needn't lie beside the lowest form.", "space_group": "Ia-3d (230)", "conventional_cell_ang": [[12.009, 0.0, 0.0], [0.0, 12.009, 0.0], [0.0, 0.0, 12.009]], "supercell_ang": [[12.009, 12.009, 0.0], [12.009, -12.009, 0.0], [-12.009, 0.0, -12.009]], "lowest_form": ["Ru 0.00 0.00 0.00", "O -1.57 1.14 -0.50", "O 1.86 -0.86 0.04", "O -0.29 -0.93 -1.99", "O 0.46 0.90 1.97", "Al 1.12 1.94 0.44", "Al 0.99 -1.90 -1.10", "O -1.70 -1.12 1.52", "Al -2.55 -0.07 0.35", "Y 1.05 -1.79 1.90", "O 1.23 2.17 -1.39", "O 0.20 -2.95 0.04", "Y -0.72 1.57 -2.65", "O -2.93 -1.28 -0.85", "O 2.77 1.87 1.02", "O 0.22 3.41 0.75", "Al -0.68 1.45 3.28", "Al -2.22 -1.56 -2.59", "Y -2.15 -3.07 0.39", "Al 2.34 1.46 -2.61", "Y -2.33 3.00 0.34", "O -3.56 1.12 1.11", "O 2.09 -2.30 -2.36", "Y 3.95 -0.09 0.42", "O 3.46 0.23 -2.01", "O 1.16 0.86 -3.79", "O -2.51 0.24 -3.19", "O -1.81 2.69 2.71", "Al -2.17 -1.53 3.35", "O 3.38 -2.01 1.69", "O -0.36 -2.15 3.69", "O -1.78 -3.34 -2.02", "O -1.79 0.25 3.93", "O -2.62 2.77 -2.11", "O 2.07 -0.94 3.76", "Y 2.37 1.43 3.41", "Y 0.84 -1.53 -4.10"], "highest_saddle": ["Ru 0.00 0.00 0.00", "O -0.75 1.88 -0.33", "O -1.51 -0.24 1.44", "O 0.94 -1.92 -0.11", "O 2.16 0.45 -0.17", "O 0.26 -0.17 -2.26", "Al 1.68 -0.85 -1.32", "Al -2.18 0.86 0.20", "Y 1.66 -0.86 1.84", "O -2.52 -0.37 -1.01", "Al 1.49 2.35 0.34", "O 1.03 1.70 2.04", "Y -1.79 -2.22 0.30", "Al -1.72 -0.75 -2.73", "O -1.30 -2.49 -2.09", "Y -0.17 2.31 -2.74", "O 1.69 2.81 -1.47", "Al -1.71 -0.69 3.28", "O 0.15 -1.26 3.54", "O -3.08 2.08 0.97", "Al -0.15 2.28 3.24", "O 2.71 -1.43 -2.52", "O -2.00 1.06 -3.29", "Al 1.37 -3.75 0.27", "O -0.44 -4.03 0.85", "O 1.75 -3.16 2.07", "O 0.76 4.05 0.63", "O -2.03 -2.49 2.68", "Y -1.70 3.82 0.29", "O -1.31 1.09 3.86", "O 3.21 2.66 0.90", "O 3.88 -1.11 1.51"]}, "warnings_in_any_run_including_those_set_aside": {"cutoff_below_recommended": "The cutoff of 420 eV is below the recommended 500 eV.", "changed_orbitals": "An atom's p, d or f electrons moved to other orbitals or atoms between two SCF runs.", "lost_moment": "An atom or the cell lost its initial magnetic moment.", "changed_spin": "The magnetic moment of an atom or the cell changed by 0.7 Bohr magnetons between two SCF runs.", "neb_electronic_states": "The barrier may be based on energies from two different electronic states.", "neb_end_point": "The last end point is at least 0.051 eV higher than another geometry on the same side of the energy maximum, so the barrier from this end point is underestimated."}, "run_times": ["a first look at one charge, with several r²SCAN relaxations side by side, in our DFT code (81 atoms): 354 s on 16 vCPUs (AMD EPYC).", "a stretch of the search, which is many r²SCAN relaxations and elastic bands, in our DFT code, 5 runs (81 to 321 atoms): 5,549 to 8,065 s each on 16 vCPUs (AMD EPYC).", "r²SCAN single point, in our DFT code, 2 runs (81 atoms): 16 to 19 s each on 16 vCPUs (AMD EPYC).", "r²SCAN single point, at the higher cutoff and on the finer mesh, in our DFT code, 7 runs (321 atoms): 193 to 257 s each on 16 vCPUs (AMD EPYC).", "relaxations in r²SCAN and then in HSE06, in our DFT code (81 atoms): 164 s on 16 vCPUs (AMD EPYC).", "elastic bands in r²SCAN and then in HSE06, with their ends' relaxations, in our DFT code, 6 runs (81 atoms): 597 to 1,304 s each on 16 vCPUs (AMD EPYC).", "HSE06 single point, in our DFT code (81 atoms): 100 s on 16 vCPUs (AMD EPYC)."]}